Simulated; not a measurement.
{"formula": "La3CuGeSe7", "space_group": "P6_3", "property": "an insulator's quasiparticle gap, as photoemission measures it", "method": {"name": "G₀W₀, starting from the crystal as relaxed in r²SCAN+rVV10", "program": "dft", "settings": {"start": "PBE"}, "as_run": ["G₀W₀ from PBE, by the DFT code, on the structure that r²SCAN+rVV10 relaxed in the DFT code, with the screening's full dependence on frequency and without spin–orbit coupling or phonons. G₀W₀'s gap includes the effect of the self-energy's off-diagonal terms."], "by_quantity": ["band gap, least direct gap: G₀W₀ from PBE"], "in_general": "One step of many-body perturbation theory corrects a starting functional's band edges for screened exchange and correlation. Excitons, phonons and spin–orbit coupling, which usually lower absorption edges, are left out. Started from r²SCAN it averaged 0.1 eV above 24 simple solids' measured gaps, and started from HSE06 0.3, scattering by 0.2. Those tests extrapolated the basis, where this calculation takes the DFT code's correction for it, and their errors needn't hold where compact d or f levels form a band edge. None of these tests had the self-energy's off-diagonal terms. The DFT code calculates the quasiparticle levels. Our own scripts extrapolate them in k-points, apply the DFT code's correction for the incomplete basis and the effect of its off-diagonal terms, interpolate the corrections onto the crystal's denser bands, and for heavy atoms may estimate spin–orbit coupling from its effect in r²SCAN.", "caveats": ["One step of GW depends on its start. From PBE it usually leaves gaps too narrow, most with shallow filled d levels, or where it more than doubles PBE's gap."]}, "caution": "Some of these results are doubtful; see the notes after them.", "values": {"band_gap_by_G₀W₀_from_PBE_in_eV": 2.26, "least_direct_gap_by_G₀W₀_from_PBE_in_eV": 2.32, "excess_of_the_least_direct_gap_over_the_band_gap_by_G₀W₀_from_PBE_in_eV": 0.05}, "structure": {"cell": {"a": 10.718, "c": 6.154}, "sites": [["La", "6c", 0.1306, 0.3562, 0], ["Cu", "2a", 0, 0, 0.0274], ["Ge", "2b", "1/3", "2/3", 0.4147], ["Se", "2b", "1/3", "2/3", 0.7924], ["Se", "6c", 0.0926, 0.2524, 0.5165], ["Se", "6c", 0.1006, 0.5797, 0.2644]], "relaxed_in": "r²SCAN+rVV10", "starting_structure": "a measured one from the Crystallography Open Database"}, "notes_on_the_results": {"notes": ["G₀W₀ from PBE, by the DFT code, on the structure that r²SCAN+rVV10 relaxed in the DFT code, with the screening's full dependence on frequency and without spin–orbit coupling or phonons. G₀W₀'s gap includes the effect of the self-energy's off-diagonal terms.", "Band gap by G₀W₀: 2.26 eV, indirect, from a point near k = (0, 0, 0.1) to a point near k = (0, 0, 0.33). At their nearest, the two edges' k-points lie 0.24 Å⁻¹ apart. The least direct gap is 2.32 eV, at a point near k = (0, 0, 0.32). Here k is in the reciprocal axes of the conventional cell.", "In PBE, G₀W₀'s two edge states lie 1.26 eV apart. With bare exact exchange in place of PBE's exchange and correlation they would lie 8.6 eV apart, so screening and the bands' mixing together take back 6.4 eV. The quasiparticles' weights Z are 0.74 at the top and 0.77 at the bottom.", "Convergence: 12 k-points, with the screening and the empty bands cut off at 100 eV, give an unconverged 2.25 eV between the two states that form the edges once the basis is corrected, but before the bands mix. Extrapolating the mesh, from 2 and 12 points, changes that by +0.02 eV. The DFT code's own correction for the incomplete basis, taken from two further runs on that finer mesh, one without it and one with it and with the program's own choice of bands and screening cutoff, changes it by +0.09 eV. The self-energy's off-diagonal terms, which let the bands mix, are from one more run on that mesh, with more bands, and change the gap by −0.10 eV. An edge lies between the mesh's points, where the correction is interpolated. The numerical error is about ±0.25 eV, mostly from the basis. That error's share from the basis isn't measured for this crystal, but is taken as 40% of the correction, and at least 0.25 eV. That of the mixing is taken as 1% of the gap.", "PBE can mix the empty f levels of La with the d levels, which the off-diagonal terms can undo. The weights Z, the gaps between the same states and any remark on the bands' order are for the states before they mix. The compact d and f levels of Cu and La converge very slowly with the basis in GW, so where they form a band edge, the gap rests on the DFT code's correction for that basis, and may be off by a few tenths of an eV. Spin–orbit coupling narrows r²SCAN's gap by 0.08 eV.", "The self-energy's off-diagonal terms, which G₀W₀ usually leaves out, are included here. They change its band gap by −0.10 eV, and that figure may be off by an amount that isn't measured for this crystal."], "on_the_method": {"caveats": ["PBE can mix the empty f levels of La with the d levels, which the off-diagonal terms can undo. The weights Z, the gaps between the same states and any remark on the bands' order are for the states before they mix. The compact d and f levels of Cu and La converge very slowly with the basis in GW, so where they form a band edge, the gap rests on the DFT code's correction for that basis, and may be off by a few tenths of an eV.", "The self-energy's off-diagonal terms, which G₀W₀ usually leaves out, are included here. They change its band gap by −0.10 eV, and that figure may be off by an amount that isn't measured for this crystal.", "An edge lies between the mesh's points, where the correction is interpolated. The numerical error is about ±0.25 eV, mostly from the basis. That error's share from the basis isn't measured for this crystal, but is taken as 40% of the correction, and at least 0.25 eV. That of the mixing is taken as 1% of the gap."], "uncertainty_of_the_calculation": {"band gap": "0.25 eV"}}}, "run_times": {"this_calculation": ["G₀W₀@PBE quasiparticle energies with their ground state (24 atoms, 2 k-points, 1,568 bands, 100 eV screening cutoff): 16 min on 4 vCPUs (Intel Xeon).", "G₀W₀@PBE quasiparticle energies with their ground state (24 atoms, 12 k-points, 1,568 bands, 100 eV screening cutoff): 27 min on 16 vCPUs (AMD EPYC).", "G₀W₀@PBE quasiparticle energies without the basis correction, with their ground state (24 atoms, 12 k-points, 1,568 bands, 100 eV screening cutoff): 1.9 min on 16 vCPUs (Intel Xeon).", "G₀W₀@PBE quasiparticle energies with the basis correction, with their ground state (24 atoms, 12 k-points, 1,031 bands, 100 eV screening cutoff): 1.7 min on 16 vCPUs (Intel Xeon).", "G₀W₀@PBE quasiparticle energies with the basis correction and off-diagonal terms, with their ground state (24 atoms, 12 k-points, 1,211 bands, 100 eV screening cutoff): 5.9 min on 16 vCPUs (Intel Xeon).", "r²SCAN+rVV10 single point with band energies (24 atoms, 36 k-points, bands at 1 k-point): 56 s on 4 vCPUs (Intel Xeon).", "r²SCAN single point (24 atoms, 36 k-points): 44 s on 4 vCPUs (AMD EPYC).", "r²SCAN single point (24 atoms, 96 k-points): 24 s on 16 vCPUs (AMD EPYC).", "r²SCAN single point with band energies, 2 runs (24 atoms, 36 k-points): 26 s (bands at 18 k-points) and 40 s (bands at 38 k-points) on 16 vCPUs (AMD EPYC).", "r²SCAN single point with band energies (24 atoms, 36 k-points, bands at 6 k-points): 83 s on 4 vCPUs (Intel Xeon).", "r²SCAN+SOC single point with band energies (24 atoms, 36 k-points, with a search for the band edges over many further k-points): 64 s on 16 vCPUs (AMD EPYC).", "Together these used 12 vCPU-hours."]}}